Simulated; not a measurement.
{"formula": "BaSrV4N8", "space_group": "P-31m", "property": "electric field gradients and quadrupole couplings", "method": {"name": "r²SCAN", "program": "dft", "known_error": "In our tests on 74 crystals, 83 quadrupole couplings of various elements lay typically 10% from the measured ones, and within 25% four times in five, though small ones can be far off."}, "notes": ["The gradients are for atoms at rest. Vzz is the tensor's principal value of largest size. A coupling is the size of eQVzz/h, for the isotope's tabulated quadrupole moment Q (Stone, IAEA, INDC(NDS)-0833, 2021). A site's number counts its element's sites in the structure's order.", "The remaining notes are on the crystal's structure and ground state.", "The gap in r²SCAN is typically 20 to 30% too narrow, by our tests."], "values": {"sites": {"Ba": {"Vzz_1e21_V_per_m2": -1.97, "asymmetry": 0.0, "isotope": "137Ba", "quadrupole_coupling_size_MHz": 11.2, "highest_NQR_line_MHz": 5.61}, "Sr": {"Vzz_1e21_V_per_m2": -4.38, "asymmetry": 0.0, "isotope": "87Sr", "quadrupole_coupling_size_MHz": 32.3, "highest_NQR_line_MHz": 5.38}, "V": {"Vzz_1e21_V_per_m2": 2.07, "asymmetry": 0.0, "Vzz_axis": "along c (towards a neighbouring N)", "isotope": "51V", "quadrupole_coupling_size_MHz": 2.61, "highest_NQR_line_MHz": 0.559}, "N1": {"Vzz_1e21_V_per_m2": -1.34, "asymmetry": 0.0, "isotope": "14N", "quadrupole_coupling_size_MHz": 0.664, "highest_NQR_line_MHz": 0.498}, "N2": {"Vzz_1e21_V_per_m2": 1.4, "asymmetry": 0.66, "isotope": "14N", "quadrupole_coupling_size_MHz": 0.693, "highest_NQR_line_MHz": 0.633}}}, "structure": {"cell": {"a": 5.441, "c": 8.06}, "sites": [["Ba", "1a", 0, 0, 0], ["Sr", "1b", 0, 0, 0.5], ["V", "4h", "1/3", "2/3", 0.2211], ["N", "2c", "1/3", "2/3", 0], ["N", "6k", 0.3668, 0, 0.2833]], "relaxed_in": "r²SCAN", "starting_structure": "a calculated one, made by putting other elements into a structure from the Materials Project or the Crystallography Open Database and relaxing it with the learned potential PET-OMat"}, "ground_state": {"method": "r²SCAN", "program": "dft", "energy_above_hull_meV_per_atom": 0, "magnetic_order": "none"}, "notes_on_the_results": {"notes": ["By Löwdin's projections, V's d orbitals hold 3.47 electrons, and dxy + dx²−y² − (dxz + dyz)/2 − dz² is +0.01, with z along the axis of Vzz. These counts move charge from anions to cations, so they compare only between sites with like neighbours, and to about 0.03 electron. A positive imbalance makes Vzz more positive, but uneven p orbitals, which aren't counted, often outweigh it."]}, "run_times": {"this_property": ["r²SCAN single point with electric field gradients (14 atoms, 245 k-points): 12 s on 4 vCPUs (AMD EPYC).", "r²SCAN single point (14 atoms, 245 k-points): 15 s on 4 vCPUs (AMD EPYC).", "Together these used 1.8 vCPU-minutes."]}}